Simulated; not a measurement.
{"film": "amorphous InGaZnO₄ (cooled at 3 K/ps)", "defect": "one H in an oxygen vacancy", "method": "Plane-wave PAW DFT in VASP 6.6.1, with the potentials In_d, Ga_d_GW, Zn, O and H, at 450 eV, in a periodic amorphous cell of about 72 metal atoms, made self-consistent at the one k-point (¼, ¼, ¼). Each run begins with a rough one in PBEsol, which in a charged cell gives a BRMIX warning, as it starts from neutral atoms. Every run is a single point at a structure that r²SCAN relaxed in our DFT code, in a cell that a learned potential had quenched. A defect's structure is a minimum from a search about one site. It needn't be the lowest there, nor its charge the stable one. The cell has one defect for about 100 O, and a uniform background cancels any charge. Its O are matched to the perfect film's by the least movement, which also names any vacant site, and a distance from the defect is from the nearest of that site and its H. r²SCAN and LAK are meta-GGAs, and HSE06 is a screened hybrid. A quadrupole coupling, as NMR sees it, is C_Q = eQV_zz/h, where V_zz is the largest principal value in size of the electric field gradient at the nucleus, with the atoms at rest and no spin. η is that tensor's asymmetry, from 0 to 1, and near 1 the sign of C_Q means little. Q is 2.85783 for ²H, −25.58 for ¹⁷O, 772 for ¹¹⁵In, 107 for ⁷¹Ga and 122 for ⁶⁷Zn, in mb (Pyykkö, Mol. Phys. 116, 1328, 2018), the last good to 8%. The cores are frozen, so their polarisation is left out. The atoms described are any H, any hydroxyl's O, the nearest metal to any H on metal and, where electrons are trapped, the nearby metal or pair of metals whose spheres gain most s electrons in r²SCAN. Beside an H, those must also match the metals that hold the electrons in our DFT code. If that leaves no O or no metal, the most changed one is added, which is that within 4 Å whose 1s level the defect moves most, up or down. In, Ga and Zn count as bonded to O within 2.65, 2.35 and 2.5 Å, and to H within 2.45, 2.2 and 2.25, and H to O within 1.3.", "film's_making": "The film is modelled by 8 cubic, periodic and stoichiometric cells of 168 atoms, with no surface and no hydrogen of their own. A learned potential cooled each from a melt, at 3 K/ps from 1,900 to 700 K, at no pressure. r²SCAN relaxed the cells to zero pressure, though a cube keeps a shear stress of about 1 GPa, and aged them: it put a vacancy (neutral, and +2) or a proton at each O, or a hydride beside each metal atom, relaxed, undid that and relaxed again, and kept any form that was over 0.04 eV lower with no O–O or metal–metal bond. A wider search can still find lower ones. A sputtered or ALD film isn't made so, and its structure may differ.", "known_errors": "Against PySCF's r²SCAN with all electrons in 11 small molecules, the gradients at In, Ga and Zn were on average 10 to 12% too small with the usual potentials, and 2 to 4% with semicore ones, which free the next s and p shells. With either they were about 4% too small at O, and 3% too large at H. In four cells of amorphous InGaZnO₄, semicore potentials raised In's by 10%, Ga's by 9% and Zn's by 4%. No value here is corrected for that. In five defects' cells with the usual potentials, a cutoff of 600 eV or four k-points moved an element's in r²SCAN by under 1% on average. No larger cell was tried, and no second code has repeated a film.", "lab_check": "Against seven measured couplings of Zn, Ga and O in crystalline oxides and hydroxides, r²SCAN's median miss was 20%, which misses our bar of 15%, LAK's 20% and HSE06's 18%. r²SCAN's were 20 to 26% too small at three Ga, 43% at the one Zn, and up to 17% too large at three O. With semicore potentials, which we tried afterwards, its median miss was 18%. We found none at In or H, or in a film.", "series": "Quadrupole couplings: single H atoms in oxygen vacancies in amorphous InGaZnO₄ (cooled at 3 K/ps)", "cell": {"name": "cell 8, site 166", "atoms_with_no_defect": "In24 Ga24 Zn24 O96", "side_Å": 12.8, "film's_density_g/cm³": 5.88}, "charge": "+1", "hydrogen_is": "H on metal", "metals_about_the_vacant_site_in_the_perfect_film": "In3", "atoms_within_4_Å_of_the_defect_or_described_below,_by_their_numbers_in_this_cell,_xyz_in_Å": "the vacant site: -0.08 0.12 0.24; H 167: 0.00 0.00 0.00; In 12: -1.42 -1.18 0.10; In 16: 1.46 0.89 -1.12; O 130: 1.03 2.08 0.75; In 8: -0.95 1.70 1.71; O 153: 0.26 -2.60 0.62; O 155: -0.08 0.51 -2.65; O 157: -2.45 0.23 1.64; Ga 37: 2.14 0.98 1.97; O 127: 1.85 -0.89 2.35; O 90: -2.71 -0.20 -1.44; O 165: 3.05 0.55 0.34; O 72: -1.78 2.75 -0.06; O 88: 0.53 1.20 3.14; O 146: -1.22 -2.27 -1.97; Ga 39: -1.48 -0.72 -2.96; Ga 34: 1.89 -2.51 1.47; O 113: 2.56 -0.44 -2.39; Ga 27: 0.57 -0.55 3.74; O 163: 1.02 2.85 -2.03; Ga 24: -0.66 3.55 -1.36; O 139: -1.06 -1.26 3.73; O 137: -2.40 -3.04 0.47; In 23: -3.19 1.88 -1.40", "nuclei": [{"nucleus": "²H of atom 167", "is": "an H on metal", "neighbours_(and_how_many_O_each_metal_has)": "In at 1.85 Å (5 O), In at 2.04 Å (5 O); nearest O at 2.44 and 2.69 Å", "C_Q_MHz": {"r²SCAN": 0.059, "LAK": 0.061, "HSE06": 0.06}, "η": {"r²SCAN": 0.22, "LAK": 0.22, "HSE06": 0.22}}, {"nucleus": "¹⁷O of atom 130", "is": "the most changed O within 4 Å", "neighbours_(and_how_many_O_each_metal_has)": "Ga at 1.86 Å (4 O), Ga at 1.98 Å (5 O), In at 2.23 Å (5 O), In at 2.26 Å (5 O)", "from_the_defect_Å": 2.31, "in_the_perfect_film": "Ga at 1.81 Å (4 O), Ga at 1.94 Å (5 O), In at 2.29 Å (6 O), In at 2.29 Å (6 O)", "moved_from_there_Å": 0.21, "in_the_perfect_film_in_r²SCAN": {"C_Q_MHz": -2.12, "η": 0.87}, "C_Q_MHz": {"r²SCAN": -1.83, "LAK": -1.74, "HSE06": -1.85}, "η": {"r²SCAN": 0.39, "LAK": 0.44, "HSE06": 0.36}}, {"nucleus": "¹¹⁵In of atom 12", "is": "the nearest metal to an H on metal", "neighbours": "O at 2.13, 2.24, 2.25, 2.33 and 2.35 Å; H at 1.85 Å; nearest metal Ga at 3.10 Å", "from_the_defect_Å": 1.85, "in_the_perfect_film": "O at 1.99, 2.10, 2.22, 2.34, 2.39 and 2.52 Å; nearest metal Ga at 3.10 Å", "moved_from_there_Å": 0.16, "in_the_perfect_film_in_r²SCAN": {"C_Q_MHz": -365, "η": 0.31}, "C_Q_MHz": {"r²SCAN": -228, "LAK": -228, "HSE06": -235}, "η": {"r²SCAN": 0.79, "LAK": 0.78, "HSE06": 0.8}}], "other_atoms_within_4_Å": {"columns": "the atom (and its neighbours), its distance from the defect in Å, C_Q in MHz in the perfect film in r²SCAN, the same here in r²SCAN, LAK and HSE06, and η here in r²SCAN", "rows": ["In 16 (5 O and 1 H, was 6 O) 2.04 121 217 213 232 0.12", "In 8 (5 O, was 6 O) 2.32 135 195 191 205 0.34", "O 153 (In2Ga, was In2GaZn) 2.69 3.21 3.98 3.64 4.26 0.34", "O 155 (InGa2Zn) 2.70 4.56 4.86 4.67 5.00 0.43", "O 157 (In2Zn2) 2.75 2.21 3.84 3.64 4.06 0.31", "Ga 37 (5 O) 2.94 -12.1 -9.2 -9.1 -9.5 0.77", "O 127 (Ga3) 3.04 5.49 5.32 4.98 5.50 0.55", "O 90 (In3Ga) 3.07 1.82 1.79 1.66 1.91 0.85", "O 165 (InGa2) 3.11 4.98 5.11 4.71 5.37 0.48", "O 72 (In2GaZn) 3.14 1.64 1.58 1.44 1.74 0.74", "O 88 (InGa2) 3.15 2.46 2.58 2.34 2.71 0.58", "O 146 (In2GaZn) 3.24 2.30 -1.72 1.57 -1.85 0.90", "Ga 39 (5 O) 3.39 10.3 8.7 8.8 9.1 0.80", "Ga 34 (4 O) 3.47 13.2 11.0 11.0 11.4 0.47", "O 113 (In2Zn2) 3.53 1.10 1.09 1.05 -1.21 0.96", "Ga 27 (4 O) 3.62 -20.2 -21.9 -22.1 -23.1 0.92", "O 163 (InGa2Zn) 3.64 -1.73 -1.93 -1.99 -1.94 0.54", "Ga 24 (5 O) 3.83 4.3 5.0 4.9 5.0 0.22", "O 139 (InGaZn) 3.88 -4.71 -4.84 -4.55 -5.06 0.75", "O 137 (In3Ga) 3.90 2.31 2.21 2.10 2.29 0.55", "In 23 (6 O) 3.93 -145 -137 -134 -143 0.59"]}, "run_times": ["r²SCAN ground state, with core levels and field gradients, in VASP, 2 runs (168 atoms): 799 to 872 s each on 16 vCPUs (AMD EPYC).", "LAK ground state, with core levels and field gradients, in VASP (168 atoms): 931 s on 16 vCPUs (Intel Xeon).", "HSE06 ground state, with core levels and field gradients, in VASP (168 atoms): 2,701 s on 16 vCPUs (Intel Xeon)."]}